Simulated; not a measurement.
{"formula": "BaAuScTe3", "space_group": "P2_1/m", "property": "refractive index and optical absorption", "method": {"name": "r²SCAN+rVV10 by independent particles, moved to HSE06's gap, without excitons, local fields, phonons or spin–orbit coupling", "program": "dft", "known_error": "In our tests on 54 crystals with direct gaps over 1.2 eV, it missed the refractive index measured below the gap by 3% on average, while Abbe numbers were about a quarter too high, and absorption near the edge was often only half the measured."}, "notes": ["If p, d or f levels of Au and Te form a band edge, spin–orbit coupling mixes them, which can brighten a weak or forbidden transition, though not one that parity forbids, and can shrink the spread between polarisations.", "The remaining notes are on the crystal's structure and ground state.", "The ground state's two gaps alone don't show whether spin–orbit coupling has inverted the bands.", "Without spin–orbit coupling, a narrow gap in r²SCAN+rVV10 of a compound of Sb, Te, Hg or Tl can be too wide as well as too narrow.", "With spin–orbit coupling a gap in r²SCAN+rVV10 is usually too narrow, unless the bands are inverted, so it needn't be nearer the real one than the gap without."], "caution": "Some of these results are doubtful; see the notes after them.", "values": {"refractive_index_at_long_wavelengths": 3.12, "electronic_permittivity": 9.74, "refractive_index_at_589_nm": 3.86, "refractive_index_at_589_nm_by_polarisation": {"at 35° from a": 3.6, "along b": 3.72, "at 51° from c": 4.24}, "birefringence_at_long_wavelengths": 0.205, "birefringence_at_589_nm": 0.647, "abbe_number": null, "onset_of_direct_absorption_at_1_per_μm_eV": 1.01, "onset_above_band_gap_eV": 0.32, "onset_of_direct_absorption_at_10_per_μm_eV": 2.12, "direct_absorption_at_589_nm_per_μm": 9.4, "efficiency_of_an_ideal_solar_cell_0.5_μm_thick_by_direct_absorption_percent": 16.1}, "structure": {"cell": {"a": 8.697, "b": 4.363, "c": 10.063, "beta": 105.86}, "sites": [["Ba", "2e", 0.2103, 0.25, 0.267], ["Au", "2e", 0.0779, 0.25, 0.5899], ["Sc", "2e", 0.6809, 0.25, 0.1584], ["Te", "2e", 0.1013, 0.25, 0.8709], ["Te", "2e", 0.5528, 0.25, 0.8548], ["Te", "2e", 0.7305, 0.25, 0.4548]], "relaxed_in": "r²SCAN+rVV10", "starting_structure": "a calculated one from the Alexandria database"}, "ground_state": {"method": "r²SCAN+rVV10", "program": "dft", "energy_above_hull_meV_per_atom": 18, "magnetic_order": "none"}, "notes_on_the_results": {"notes": ["Every transition is moved up by 0.38 eV, which makes the least direct gap 0.84 eV, as in HSE06. The band gap in HSE06 is 0.69 eV, and without phonons nothing is absorbed between the two.", "The transition across r²SCAN+rVV10's least direct gap, at Γ, is forbidden or nearly so: its Kane energy 2|p|²/m is under 0.01 eV. The first transition at that point whose mean Kane energy is 1 eV or more lies 1.19 eV higher.", "Some polarisation reaches 1 per μm at 0.92 eV, and at 1.72 eV all of them do, a spread of 0.80 eV. The first polarisation lies along b and the last at 26° from c, 90° apart.", "Up to 8 eV, the mean ε₂, smoothed by 0.1 eV, has a peak of 12 at 3.5 eV.", "Light of 589 nm lies above the direct gap, so the index there is the real part of a complex one, which we haven't tested and which can change fast with the wavelength. The mean index rises by 0.0142 from 656 to 486 nm, for an Abbe number of 201.9, which doesn't count, since the crystal absorbs at or near those wavelengths.", "Sunlight (AM1.5G) offers 60.9 mA/cm² above the band gap of 0.69 eV, of which a film 500 nm thick on a mirror, with no reflection at its front, absorbs 43.4 by direct transitions. With only the radiative loss of a perfect absorber with that gap, a film's efficiency would be 16.1%.", "Spin–orbit coupling, which is left out, narrows the least direct gap by 0.14 eV, and may move the onsets by as much.", "The onsets share the error of HSE06's gap. In our tests on 27 semiconductors to which it gave under 1 eV, HSE06 missed the measured gap by 0.2 eV on average."]}, "run_times": {"this_property": ["HSE06 single point with band energies (12 atoms, 48 k-points, bands at 2 k-points): 40 s on 16 vCPUs (AMD EPYC).", "r²SCAN+rVV10 single point with independent-particle optics (12 atoms, 90 k-points, 45-point k-mesh for the optics, 173 bands, k·p interpolation between the k-points): 36 s on 16 vCPUs (AMD EPYC).", "r²SCAN+rVV10 single point with independent-particle optics (12 atoms, 90 k-points, 1 k-point for the optics, 37 empty bands): 18 s on 16 vCPUs (AMD EPYC).", "Together these used 25 vCPU-minutes."]}}